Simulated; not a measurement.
{"formula": "ZrIr0.25Mn0.75Ge", "space_group": "Pnma", "property": "random alloy", "of": {"alloy": "ZrIr1-xMnxGe", "x": 0.75}, "method": {"name": "r²SCAN on a special quasirandom cell of 60 atoms, at 0 K and without the entropy of mixing", "program": "The DFT code, and icet 4.0 for the arrangement", "known_error": "We have no test on such alloys, and in our tests on eight alloys of two metals, the mixing energy missed the measured or fitted one by 17 meV per atom on average, and by 48 in Cu–Au."}, "notes": ["The cell's spins were started in the antiferromagnetic order that was found for ZrMnGe. No other start was tried, so a lower state may exist, and a real alloy's spins may be disordered. The mixing energy is taken from each end member's own lowest state, which for ZrIrGe has no moments.", "In our tests on metals, r²SCAN made strong magnets' moments 14% too large on average, and gave moments to many that have no magnetic order, which can also shift a mixing energy."], "values": {"mixing_energy_meV_per_atom": 5.6, "interaction_parameter_eV_per_shared_site": 0.09, "formation_energy_eV_per_atom": -0.766, "net_spin_moment_μB_per_atom": null, "mean_sizes_of_spin_moments_in_atomic_spheres_μB": {"Zr": 0.14, "Mn": 3.43, "Ir": 0.06}, "density_g_per_cm3": 8.26, "volume_Å3_per_atom": 16.95, "volume_above_vegards_law_percent": -0.2}, "structure": {"cell": {"a": 6.647, "b": 3.913, "c": 7.822}, "sites": [["Zr", "4c", 0.0276, 0.25, 0.1774], [{"Ir": 0.25, "Mn": 0.75}, "4c", 0.1435, 0.25, 0.5597], ["Ge", "4c", 0.2656, 0.25, 0.8713]], "relaxed_in": "r²SCAN", "starting_structure": "one between the relaxed ZrIrGe and ZrMnGe, both begun in the structure of ZrIrGe, which is a calculated one from the Materials Project"}, "ground_state": {"method": "r²SCAN", "program": "dft", "energy_above_hull_meV_per_atom": 10}, "notes_on_the_results": {"notes": ["Among measured and predicted phases the hull is of ZrMnGe (P-62m) and ZrIrGe (Pnma), and lies 4 meV per atom below the end members in this structure, from which the mixing energy is taken.", "The mixing energy takes the end members on the cell's own k-points, and would be 5.6 meV per atom with them on their usual meshes. In our tests on small cells of metals, the k-points left errors of up to 4 meV per atom in the mixing energy.", "The cell's net moment of 0.15 μB per atom doesn't count as a value, since it depends on how this one arrangement shares the atoms between the two directions of spin.", "The structure is the supercell's average, in ZrIrGe's symmetry, and the atoms lie up to 0.08 Å from its sites. A learned potential took the relaxation's first steps, and DFT finished it.", "The formation energy is relative to ω-Zr (lower in r²SCAN than its usual form), antiferromagnetic δ-Mn (lower in r²SCAN than its usual form), fcc Ir and diamond Ge."]}, "run_times": {"this_property": ["r²SCAN single point, 9 runs (12 atoms): from 11 s (168 k-points, light settings) to 40 s (168 k-points, spin-polarised, light settings) on 4 vCPUs (AMD EPYC), summing to 3.1 min.", "r²SCAN single point, 4 runs: from 10 s (12 atoms, 450 k-points) to 27 s (24 atoms, 96 k-points, spin-polarised, light settings) on 16 vCPUs (AMD EPYC), summing to 75 s.", "r²SCAN relaxation (12 atoms, 200 k-points, 7 steps): 14 s on 16 vCPUs (AMD EPYC).", "r²SCAN single point with band energies (12 atoms, 224 k-points, bands at 210 k-points): 13 s on 16 vCPUs (AMD EPYC).", "r²SCAN single point with density of states (12 atoms, 108 k-points, 864-point k-mesh for the density of states): 12 s on 16 vCPUs (AMD EPYC).", "r²SCAN+SOC single point with density of states (12 atoms, 108 k-points, 864-point k-mesh for the density of states): 39 s on 16 vCPUs (AMD EPYC).", "The learned potential PET-OMat, first guess at the structure, which DFT may not use (12 atoms): 10 s on 4 vCPUs (AMD EPYC).", "r²SCAN single point, 8 runs (12 atoms, spin-polarised): from 17 s (54 k-points) to 34 s (168 k-points, light settings) on 4 vCPUs (AMD EPYC), summing to 3.5 min.", "r²SCAN single point, 14 runs: from 13 s (12 atoms, 168 k-points, spin-polarised, light settings) to 7.9 min (60 atoms, 100 k-points, spin-polarised) on 16 vCPUs (AMD EPYC), summing to 14 min.", "r²SCAN relaxation, 3 runs (spin-polarised, 6 steps): from 13 s (12 atoms, 200 k-points) to 11 min (60 atoms, 48 k-points) on 16 vCPUs (AMD EPYC), summing to 12 min.", "r²SCAN single point with band energies, 4 runs (12 atoms, 450 k-points, spin-polarised): from 27 s (bands at 22 k-points) to 1.7 min (bands at 619 k-points) on 16 vCPUs (AMD EPYC), summing to 3.7 min.", "The learned potential PET-OMat, relaxations of the shaken end members, with the choice of their supercell (60 atoms): 26 s on 4 vCPUs (AMD EPYC).", "icet and the learned potential PET-OMat, search for a special quasirandom structure, and its relaxation to start DFT from (60 atoms): 33 s on 4 vCPUs (AMD EPYC).", "Together these used 8.9 vCPU-hours.", "Of these, the runs added for a random alloy's supercell (methods run: r²SCAN, a learned potential) used 8.7 vCPU-hours.", "A calculation may also rest on runs that weren't added for it.", "Its runs, timed or not, include those on its pure end members."]}}